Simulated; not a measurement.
{"material": "amorphous Zn₆₅Ge₂₅W₁₀ oxide", "nominal_atomic_percent": {"Ge": 10.2, "O": 59.18, "W": 4.08, "Zn": 26.53}, "how_its_cells_were_made": "The learned potential PET-MAD-S 1.6 cooled 6 melts of about 98 atoms (starting temperature 3000 to 3900 K) at 66 to 86 K/ps, with its pressure corrected to DFT's, to 45% of their starting temperature, and then to 300 K in a few ps. VASP, in r²SCAN+rVV10 without spin, then relaxed each glass's atoms and volume at 0 K. Springs kept the hot anions from pairing. So fast a quench leaves more disorder than a real glass has, and the composition may really crystallise or unmix.", "cell": "Number 1 of 6. One cell's values scatter about the glass's.", "atoms_in_the_cell": {"Ge": 10, "O": 58, "W": 4, "Zn": 26}, "structure": {"method": "A learned potential's quench, last relaxed in r²SCAN+rVV10 by our DFT code.", "cubic_cell_side_angstrom": 10.715, "positions_angstrom": {"Ge": [[9.04, 2.86, 1.4], [2.44, 5.93, 4.87], [6.34, 4.67, 2.09], [6.72, 1.85, 8.44], [5.81, 4.67, 8.71], [6.61, 0.95, 5.54], [4.22, 9.08, 0.72], [1.8, 0.99, 3.07], [4.64, 7.84, 6.28], [3.18, 10.39, 7.57]], "O": [[8.46, 0.73, 5.4], [10.71, 7.22, 2.3], [4.41, 10.65, 8.74], [5.35, 0.73, 1.02], [7.18, 5.84, 9.26], [8.68, 7.48, 0.37], [10.5, 3.7, 1.77], [3.27, 6.76, 6.43], [1.1, 1.24, 1.46], [3.94, 4.91, 4.55], [5.65, 7.82, 7.69], [3.2, 7.65, 0.2], [9.95, 9.14, 5.77], [8.22, 6.47, 5.97], [2.69, 7.15, 3.59], [0.94, 6.69, 5.64], [9.7, 5.05, 7.75], [8.19, 2.65, 7.92], [5.74, 1.53, 7.02], [5.67, 0.33, 4.18], [0.5, 3.18, 9.19], [1.43, 4.69, 3.96], [5.43, 7.63, 4.74], [5.91, 3.06, 9.45], [6.96, 10.02, 6.56], [5.13, 3.47, 2.19], [3.88, 9.51, 6.13], [0.48, 7.06, 8.72], [5.63, 6.18, 1.53], [2.99, 10.24, 0.34], [2.34, 10.09, 3.52], [9.91, 0.34, 7.85], [8.45, 1.99, 2.79], [2.15, 4.99, 8.87], [4.66, 5.63, 9.54], [3.97, 3.6, 7.44], [9.25, 1.75, 0.06], [7.16, 0.37, 9.25], [10.31, 5.35, 10.55], [2.43, 1.25, 7.28], [9.47, 4.04, 5.22], [1.3, 3.62, 6.73], [0.54, 1.49, 4.22], [6.29, 4.77, 7.03], [2.29, 4.62, 1.26], [8.49, 8.65, 8.11], [2.82, 2.46, 9.79], [4.72, 8.87, 2.37], [3.22, 1.99, 3.21], [5.76, 8.87, 10.49], [0.05, 9.19, 0.08], [8.49, 10.0, 1.27], [1.98, 9.25, 8.15], [7.73, 4.11, 1.02], [7.19, 5.07, 3.55], [6.5, 2.69, 4.94], [10.33, 9.69, 2.91], [8.05, 7.89, 3.07]], "W": [[9.25, 8.41, 1.91], [8.89, 10.01, 6.82], [0.3, 5.2, 8.94], [2.42, 2.99, 8.01]], "Zn": [[1.28, 8.49, 3.27], [8.41, 5.62, 0.0], [5.12, 3.87, 5.68], [9.73, 8.27, 9.51], [8.08, 3.39, 4.11], [5.81, 6.97, 10.38], [3.11, 5.69, 10.64], [6.91, 10.6, 0.44], [7.18, 6.82, 4.45], [9.56, 0.59, 3.77], [3.25, 3.93, 2.89], [0.69, 5.39, 2.21], [1.82, 8.92, 10.14], [4.03, 1.11, 10.41], [5.19, 1.58, 2.73], [1.39, 2.97, 0.52], [10.33, 0.21, 0.75], [6.06, 9.62, 8.45], [9.97, 5.91, 5.6], [4.21, 9.84, 3.99], [9.73, 2.0, 8.87], [4.54, 7.04, 2.97], [1.55, 7.68, 7.15], [7.45, 6.98, 7.6], [8.18, 4.19, 6.72], [0.51, 3.25, 4.95]]}}, "density": {"method": "The volume that VASP's r²SCAN+rVV10 gave after the learned potential's quench.", "known_error": "It was 4% from the measured density (root mean square) in 45 oxide glasses and dense films.", "g_per_cm3": 5.52}, "thermal_conductivity": {"method": "Calculated by the harmonic theory of Allen and Feldman, in r²SCAN+rVV10 without spin, by our plane-wave PAW DFT code. That relaxed the cell's atoms again at its volume, to 0.003 eV/Å, and found its force constants by perturbation theory, at 500 eV and Γ. They were interpolated to 4×4×4 wavevectors, with the long-ranged forces of the Born charges. A mode's diffusivity sums its couplings to the others by the heat flux, and we gave that sum's delta function a Gaussian's standard deviation of 0.99 meV, which is four spacings of the lower half of the modes. The modes have Bose–Einstein statistics, and the structure is frozen at every temperature. Anharmonicity, the long free paths of sound waves, any electrons' heat and a film's interfaces are left out.", "known_error": "It usually reads low, and it failed its check on films. For about 55 bulk oxide glasses at room temperature, it gave a median 0.8 of the measured value, and 0.65 to 1.1 for eight in ten. About a quarter of those were measured as diffusivities, which we multiplied by our own heat capacities. For 19 oxide and nitride films the median was 0.8 too, but that range was 0.5 to 1.6, and it predicted the changes between one laboratory's films no better than assuming none. In–Zn and In–Ga–Zn oxides read 0.45 to 0.75, and no oxide of Hf or Zr could be checked. Other temperatures are nearly unchecked, and the cold values can be much lower still, as Si₃N₄'s was at 100 K.", "at_300_k_w_per_m_k": 0.674, "along_x_y_and_z_at_300_k_w_per_m_k": [0.665, 0.756, 0.6], "by_temperature_w_per_m_k": {"100 K": 0.421, "150 K": 0.529, "200 K": 0.596, "250 K": 0.642, "300 K": 0.674, "400 K": 0.713, "500 K": 0.735, "600 K": 0.749}}, "dielectric_response": {"method": "Perturbation theory in r²SCAN+rVV10 by our DFT code, on a shifted 2×2×2 mesh, with the ions' part from the harmonic modes at Γ. One soft mode can dominate that part in a cell.", "known_error": "These weren't themselves checked against measurements. In 356 oxide cells both constants were a median 2% above those of a method in VASP, whose static constant erred by about 25% against measured oxides. That one was 1.6 to 1.8 times too high for five of nine films with much La or Zr, and only 0.4 to 0.6 of the four highest measured constants, those of Nb₂O₅, SrTa₂O₆, LaLuO₃ and a bismuth borate.", "electronic_dielectric_constant": 3.77, "static_dielectric_constant": 13.9, "mean_born_charges_e": {"Ge": 3.38, "O": -1.95, "W": 5.38, "Zn": 2.21}}, "run_times": ["r²SCAN+rVV10 relaxation, perturbation theory with a field and Allen–Feldman sums in our DFT code (98 atoms): 602 s on 16 vCPUs (AMD EPYC)."]}